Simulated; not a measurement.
{"conductor": "Cu (fcc)", "boundary": "Σ3 (112)[1-10] symmetric tilt boundary", "disorientation_deg": 60.0, "guest": "S", "series": ["The resistance that guests add to the Σ3 (112)[1-10] symmetric tilt boundary of Cu (fcc)", "The resistance that S adds to conductors' grain boundaries"], "method": "Landauer transmission at zero bias between two semi-infinite perfect crystals, from plane-wave PAW DFT in our DFT code, in r²SCAN, PBEsol and LAK (the meta-GGA of Lebeda, Aschebrock and Kümmel), all on one structure. The junction's potential comes from a slab of 79 atoms, with about 15 Å or more of each crystal, k-points that span 38 Å or more, a Gaussian smearing of 0.1 eV and no search for lower electronic states. Each crystal's potential comes from a bulk run of its own. The plane waves fade out smoothly around 450 eV in r²SCAN, 360 eV in PBEsol and 570 eV in LAK. The conductance per area, G, is averaged over the electrons' energies at 300 K, with the atoms at rest, and is summed over 1,102 inequivalent k-points in r²SCAN, which the program refined. With G₁ and G₂ the perfect crystals' ballistic conductances, the specific resistance is 1/G − (1/G₁ + 1/G₂)/2, a formula that takes the arriving electrons' directions to be randomised. 1 fΩ m² is 10⁻¹⁵ Ω m². Those sizes and methods are of the cell with 6.39 guests per nm². The clean boundary has the same cutoffs, in its own repeat.", "structure_found_by": "The clean boundary is flat, ordered and at 0 K. 1,000 trials on interatomic potentials, ranked by the learned potential PET-MAD, proposed its forms. r²SCAN relaxed the best in a periodic bicrystal, whose boundaries are about 21 Å apart, and this is the lowest that ended soundly, or the simplest that ties with it. It was then set between two perfect crystals at r²SCAN's lattice, which were held at the offset of that bicrystal's grains, and r²SCAN relaxed the 27 Å between them again, in a slab with about 7 Å or more of each. At 1.6 guests per nm², a learned potential proposed the guest's sites, r²SCAN relaxed 8 of them, and the lowest sound one was taken. Each denser cell starts from that site in a smaller repeat, with no new search, so it needn't be the lowest form at its coverage, and whether it would form wasn't calculated. Every cell was relaxed as a bicrystal with guests at one of its two boundaries, whose grains could part and slide, and then between perfect crystals as the clean one was. The guests are an ordered array, and not a random one. The dilute guest had no moment over 0.1 μB, so no cell has spin.", "tests": "On 15 ordered grain boundaries in 11 conductors, 25 Å of each crystal in the slab changed the resistance by at most 0.5%. Relaxing a region about 10 Å thicker around each of those boundaries changed its resistance by at most 2%. As a second code, SIESTA with TBtrans repeated 200 of our smaller ordered boundaries in PBEsol, on the same structures and by the same formula. Of those, 95 had a guest, and 183 were drawn at random. It gave no result on 2 more. Our DFT code's whole resistance differed from SIESTA's by a median 1.3%, and by at most 20%. In seven null tests, in which the guest was the host's own atom in a shaken supercell, the resistance came within 1.5% of the clean boundary's, and our margin for a real change is twice that. Without the refined run, what the guests add in the main method moved by a median 0.2% of the clean boundary's resistance, and by at most 3%, in 51 cells of 19 cases. A null test at copper's coherent twin was then 3.6% off, so without that run the margin is 7% at a boundary that reflects under a tenth.", "lab_check": "We found no usable measurement of what a known amount of an impurity adds to a boundary's resistance. On elemental metals' clean boundaries this method missed its lab check, as in earlier studies, since real polycrystals resisted up to several times as much.", "the_dilute_site": {"about": "In r²SCAN, PBEsol and RPBE, on r²SCAN's structures, scaled to each method's lattice, at a fixed length and at 0 K. A negative energy favours the boundary over the guest's lowest site in the bulk. In 20 tests, twice the area moved such an energy by about 0.04 eV on average (3 to 6% of the mean size), and by 0.2 eV at most. The lab check above isn't of these energies.", "sort": "in place of Cu", "distance_from_the_boundary's_plane_A": 1.17, "segregation_energy_eV": {"r²SCAN": -0.5, "PBEsol": -0.41, "RPBE": -0.4}}, "by_coverage": [{"guests_per_nm2": 1.6, "guests'_spacing_along_their_rows_and_between_those_A": [8.0, 7.8], "doubts": ["Some of these results are doubtful; see the notes after them."], "results": {"r²SCAN": {"specific_resistance_fOhm_m2": 0.359, "conductance_per_fOhm_m2": 0.8022, "perfect_crystal's_ballistic_conductance_per_fOhm_m2": 1.13, "percent_of_channels_reflected": 28.8, "program's_estimate_of_the_k_sum's_error_in_the_conductance_percent": 0.4}, "PBEsol": {"specific_resistance_fOhm_m2": 0.35, "conductance_per_fOhm_m2": 0.8085, "perfect_crystal's_ballistic_conductance_per_fOhm_m2": 1.13, "percent_of_channels_reflected": 28.3, "program's_estimate_of_the_k_sum's_error_in_the_conductance_percent": 0.4}, "LAK": {"specific_resistance_fOhm_m2": 0.37, "conductance_per_fOhm_m2": 0.7939, "perfect_crystal's_ballistic_conductance_per_fOhm_m2": 1.12, "percent_of_channels_reflected": 29.4, "program's_estimate_of_the_k_sum's_error_in_the_conductance_percent": 0.4}}, "clean_boundary's_specific_resistance_fOhm_m2": {"r²SCAN": 0.105, "PBEsol": 0.104, "LAK": 0.109}, "added_resistance_fOhm_m2": {"r²SCAN": 0.254, "PBEsol": 0.246, "LAK": 0.261}, "added_as_percent_of_the_clean": {"r²SCAN": 242, "PBEsol": 236, "LAK": 239}, "agreement": "All 3 methods with a value have it raise the resistance, by 236% to 242%.", "in_r²SCAN": {"guest's_neighbours_within_1.25_times_its_shortest_bonds_A": {"Cu": [2.41, 2.41, 2.43, 2.43, 2.48, 2.48, 2.49, 2.59, 2.59, 2.78]}, "widening_over_the_clean_boundary_A": 0.11, "grains'_slide_from_the_start_A": 0.11, "largest_change_in_a_distance_under_3.5_A_from_the_start_A": 0.04, "guest's_Bader_charge_e": -0.77}, "notes_on_the_results": {"doubts": ["In r²SCAN and PBEsol and LAK this cell or the clean one lacks the second, refined self-consistent run, so their difference is less sure."]}}, {"guests_per_nm2": 3.19, "guests'_spacing_along_their_rows_and_between_those_A": [5.1, 6.2], "doubts": ["Some of these results are doubtful; see the notes after them."], "results": {"r²SCAN": {"specific_resistance_fOhm_m2": 0.532, "conductance_per_fOhm_m2": 0.7048, "perfect_crystal's_ballistic_conductance_per_fOhm_m2": 1.13, "percent_of_channels_reflected": 37.5, "program's_estimate_of_the_k_sum's_error_in_the_conductance_percent": 0.6}, "PBEsol": {"specific_resistance_fOhm_m2": 0.491, "conductance_per_fOhm_m2": 0.7264, "perfect_crystal's_ballistic_conductance_per_fOhm_m2": 1.13, "percent_of_channels_reflected": 35.6, "program's_estimate_of_the_k_sum's_error_in_the_conductance_percent": 0.5}, "LAK": {"specific_resistance_fOhm_m2": 0.569, "conductance_per_fOhm_m2": 0.6857, "perfect_crystal's_ballistic_conductance_per_fOhm_m2": 1.12, "percent_of_channels_reflected": 39.0, "program's_estimate_of_the_k_sum's_error_in_the_conductance_percent": 0.6}}, "clean_boundary's_specific_resistance_fOhm_m2": {"r²SCAN": 0.105, "PBEsol": 0.104, "LAK": 0.109}, "added_resistance_fOhm_m2": {"r²SCAN": 0.427, "PBEsol": 0.387, "LAK": 0.459}, "added_as_percent_of_the_clean": {"r²SCAN": 406, "PBEsol": 372, "LAK": 421}, "agreement": "All 3 methods with a value have it raise the resistance, by 372% to 421%.", "in_r²SCAN": {"guest's_neighbours_within_1.25_times_its_shortest_bonds_A": {"Cu": [2.42, 2.42, 2.45, 2.45, 2.49, 2.49, 2.51, 2.53, 2.53, 2.81]}, "widening_over_the_clean_boundary_A": 0.19, "grains'_slide_from_the_start_A": 0.17, "largest_change_in_a_distance_under_3.5_A_from_the_start_A": 0.61, "guest's_Bader_charge_e": -0.75}, "notes_on_the_results": {"doubts": ["From its start at the searched site the grains slid by 0.2 Å, and neighbours' distances changed by up to 0.6 Å. So the boundary has changed its form, and the added resistance includes that.", "In r²SCAN and PBEsol and LAK this cell or the clean one lacks the second, refined self-consistent run, so their difference is less sure."]}}, {"guests_per_nm2": 6.39, "guests'_spacing_along_their_rows_and_between_those_A": [2.5, 6.2], "doubts": ["Some of these results are doubtful; see the notes after them."], "results": {"r²SCAN": {"specific_resistance_fOhm_m2": 0.66, "conductance_per_fOhm_m2": 0.6462, "perfect_crystal's_ballistic_conductance_per_fOhm_m2": 1.13, "percent_of_channels_reflected": 42.7, "program's_estimate_of_the_k_sum's_error_in_the_conductance_percent": 0.5}, "PBEsol": {"specific_resistance_fOhm_m2": 0.624, "conductance_per_fOhm_m2": 0.662, "perfect_crystal's_ballistic_conductance_per_fOhm_m2": 1.13, "percent_of_channels_reflected": 41.3, "program's_estimate_of_the_k_sum's_error_in_the_conductance_percent": 0.4}, "LAK": {"specific_resistance_fOhm_m2": 0.692, "conductance_per_fOhm_m2": 0.6323, "perfect_crystal's_ballistic_conductance_per_fOhm_m2": 1.12, "percent_of_channels_reflected": 43.8, "program's_estimate_of_the_k_sum's_error_in_the_conductance_percent": 0.5}}, "clean_boundary's_specific_resistance_fOhm_m2": {"r²SCAN": 0.105, "PBEsol": 0.104, "LAK": 0.109}, "added_resistance_fOhm_m2": {"r²SCAN": 0.555, "PBEsol": 0.52, "LAK": 0.583}, "added_as_percent_of_the_clean": {"r²SCAN": 529, "PBEsol": 500, "LAK": 535}, "agreement": "All 3 methods with a value have it raise the resistance, by 500% to 535%.", "in_r²SCAN": {"guest's_neighbours_within_1.25_times_its_shortest_bonds_A": {"Cu": [2.42, 2.42, 2.42, 2.5, 2.5, 2.52, 2.52, 2.98], "S": [2.53, 2.53]}, "widening_over_the_clean_boundary_A": 0.31, "grains'_slide_from_the_start_A": 0.22, "largest_change_in_a_distance_under_3.5_A_from_the_start_A": 0.31, "guest's_Bader_charge_e": -0.61}, "notes_on_the_results": {"doubts": ["In r²SCAN and PBEsol and LAK this cell or the clean one lacks the second, refined self-consistent run, so their difference is less sure."]}}], "the_boundary": {"about": "In r²SCAN, for the clean boundary in the periodic bicrystal. A bond joins atoms within 3.05 Å. An atom is disturbed if its neighbours lie, as a root mean square, over a tenth of the shortest bond from their places in either grain.", "lattice_constants_A": [3.576, 3.576, 3.576], "energy_J_m2": 0.663, "excess_volume_A3_per_A2": 0.1, "repeat's_area_A2": 15.7, "the_boundary's_plane_is": "no mirror or glide plane", "disturbed_atoms_per_nm2": 57.5, "net_bonds_missing_per_nm2": 6.4, "shortest_distances_A": {"bicrystal": {"Cu–Cu": 2.41}, "bulk": {"Cu–Cu": 2.53}}}, "structure_at_6.39_guests_per_nm2": {"guest's_place_among_the_atoms_between_counted_from_0": 17, "repeat_in_the_plane_A": [[2.5284, 0.0, 0.0], [0.0, 6.1932, 0.0]], "lower_crystal": {"fills_the_heights_below_A": 7.462, "vectors_A": [[-2.5284, 0.0, 0.0], [0.0, -6.1932, 0.0], [1.2642, -2.0644, 0.7299]], "atoms_A": [["Cu", -0.002, 2.606, 10.746]]}, "atoms_between_A": [["Cu", -0.002, 4.671, 7.828], ["Cu", 1.262, 2.608, 8.56], ["Cu", -0.002, 0.544, 9.285], ["Cu", 1.262, 4.673, 10.018], ["Cu", -0.002, 2.608, 10.75], ["Cu", 1.262, 0.544, 11.474], ["Cu", -0.002, 4.672, 12.207], ["Cu", 1.262, 2.608, 12.943], ["Cu", -0.002, 0.545, 13.662], ["Cu", 1.262, 4.675, 14.399], ["Cu", -0.002, 2.615, 15.135], ["Cu", 1.262, 0.551, 15.843], ["Cu", -0.002, 4.659, 16.596], ["Cu", 1.262, 2.615, 17.344], ["Cu", -0.002, 0.507, 17.987], ["Cu", 1.263, 4.584, 18.849], ["Cu", -0.002, 2.56, 19.634], ["S", 1.264, 0.438, 20.146], ["Cu", 1.262, 3.895, 21.335], ["Cu", -0.002, 6.015, 22.115], ["Cu", 1.262, 1.923, 22.811], ["Cu", -0.002, 3.968, 23.523], ["Cu", 1.262, 6.044, 24.267], ["Cu", -0.002, 1.917, 24.992], ["Cu", 1.262, 3.983, 25.728], ["Cu", -0.002, 6.045, 26.455], ["Cu", 1.262, 1.916, 27.179], ["Cu", -0.002, 3.979, 27.919], ["Cu", 1.262, 6.04, 28.643], ["Cu", -0.002, 1.909, 29.37], ["Cu", 1.262, 3.972, 30.106], ["Cu", -0.002, 6.035, 30.833], ["Cu", 1.262, 1.905, 31.561], ["Cu", -0.002, 3.968, 32.293], ["Cu", 1.262, 6.032, 33.022], ["Cu", -0.002, 1.902, 33.751], ["Cu", 1.262, 3.964, 34.482]], "upper_crystal": {"fills_the_heights_above_A": 34.846, "vectors_A": [[2.5284, 0.0, 0.0], [0.0, 6.1932, 0.0], [-1.2642, 2.0644, 0.7299]], "atoms_A": [["Cu", -0.002, 3.962, 32.292]]}}, "run_times": ["r²SCAN relaxation between two leads, in our DFT code (57 atoms): 13 s on one H200.", "r²SCAN relaxation of a bicrystal and its third vector, in our DFT code, 4 runs (116 to 232 atoms): 162 to 942 s each on 32 vCPUs (AMD EPYC, AMD EPYC 9755, Intel Xeon).", "r²SCAN relaxation between two leads, in our DFT code, 2 runs (57 to 228 atoms): 175 to 1,049 s each on 32 vCPUs (AMD EPYC 9755).", "r²SCAN transmission in our DFT code, 3 runs (79 to 316 atoms): 53 to 204 s each on one H100.", "PBEsol transmission in our DFT code, 4 runs (79 to 316 atoms): 49 to 201 s each on one H100.", "LAK transmission in our DFT code, 3 runs (79 to 316 atoms): 76 to 267 s each on one H100.", "r²SCAN transmission in our DFT code (79 atoms): 612 s on 32 vCPUs (AMD EPYC 9755).", "LAK transmission in our DFT code (79 atoms): 373 s on 32 vCPUs (AMD EPYC).", "r²SCAN relaxation between two leads, in our DFT code (114 atoms): 23 s on one H100.", "r²SCAN relaxation of a bicrystal and its third vector, in our DFT code, 2 runs (58 atoms): 71 to 415 s each on 16 vCPUs (AMD EPYC, Intel Xeon Platinum 8259CL)."]}